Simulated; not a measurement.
{"title": "Self-diffusion of Mo in Mo, by vacancies", "series": ["Guests in Mo, on the host's site"], "method": "Plane-wave PAW DFT in our DFT code, in a neutral periodic cell of the ideal crystal, of fixed size, at 0 K, with no zero-point energy or spin–orbit coupling. The learned potential PET-OMat-S 1.0 proposed starting structures, and gives none of the values. r²SCAN relaxed them with quicker settings: a 2×2×2 k-mesh, a smearing of 0.2 eV, coarser grids, larger cores for a host's late metals, and plane waves that fade out around 390 eV. r²SCAN's energies are single points at those structures, on a 5×5×5 mesh (interpolated from a coarser one) with that cutoff at 450 eV and a search for lower electronic and magnetic states, and are extrapolated from a smearing of 0.1 eV to none. PBEsol, RPBE and optB86b-vdW gave single points on the coarse mesh, with spin only where r²SCAN has moments and with those structures stretched to each one's own lattice, and take r²SCAN's correction for the mesh.", "search": "The potential found 4 forms and tried 21 paths between them. r²SCAN then made 5 relaxations, screened the saddles that could matter by single points, and made 2 climbing-image elastic bands, from bent starts. No saddle's vibrations were calculated. The search allows one vacancy, within 5.0 Å of the guest, and at most one host atom on a wrong site, so it leaves out clusters of vacancies. This is diffusion through the perfect lattice, while in a real film grain boundaries are often much faster.", "definitions": "The guest is one marked atom of the host's. The migration barrier is the highest saddle of the lowest path found on which the guest can travel without end, over the defect's lowest form. The activation energy also has the cost of making the vacancy. A removed host atom joins the host. A relaxation volume is by how much the defect would swell a free crystal, and directions are on the conventional cell's three axes.", "known_errors": "Against measurements, the main method's activation energies were 7% off on average (0.23 eV, and at worst 32% too low, for Pt in Pt) for self-diffusion in 9 metals, and 6% off on average (0.22 eV, and at worst 17% too high, for Al in Zr) for 14 solutes in Ni, W, Ti and Zr. Differences between guests in one host were off by 0.28 eV, which is 74% of their mean size, and 10 of the 11 over 0.3 eV had the right sign. That misses our mark for the differences. The barrier wasn't checked apart from the other terms. In tests, a final mesh 1.6 times as dense moved 9 barriers by 0.01 eV on average (0.4% of their size, and 0.03 eV at most), and 21 vacancies' formation energies by 0.03 eV on average (1.4% of their size, and 0.13 eV at most). Cells of twice the size moved 14 barriers by 0.09 eV on average (3.0% of their size, and 0.39 eV at most), and 12 vacancies' formation energies by 0.07 eV on average (2.3% of their size, and 0.29 eV at most). VASP in our DFT code's place moved 7 barriers by 0.01 eV on average (0.3% of their size, and 0.02 eV at most), and 4 vacancies' formation energies by 0.01 eV on average (0.3% of their size, and 0.02 eV at most). The search can miss a lower path or form. Of 53 routes that a test searched again, twice as hard and with other potentials, 4 ended with a saddle or a resting form over 0.1 eV lower, and 2 with one that much higher, by up to 23% of the barrier. ", "host": {"name": "Mo", "structure": "body-centred cubic", "space_group": "Im-3m (229)", "r²SCAN lattice constants, Å": [3.151, 3.151, 3.151], "r²SCAN bulk modulus, GPa": 273, "supercell": "108 sites, at least 13.37 Å from their images"}, "values": {"migration barrier, eV": {"r²SCAN": 1.35, "PBEsol": 1.23, "RPBE": 1.19, "optB86b-vdW": 1.18}, "vacancy's formation energy, eV": {"r²SCAN": 3.11, "PBEsol": 2.98, "RPBE": 2.79, "optB86b-vdW": 2.9}, "activation energy with equilibrium vacancies, eV": {"r²SCAN": 4.46, "PBEsol": 4.21, "RPBE": 3.98, "optB86b-vdW": 4.08}, "directions": "That barrier is for travel in all three dimensions.", "agreement": "r²SCAN, PBEsol, RPBE and optB86b-vdW put the migration barrier from 1.18 to 1.35 eV, a spread of 13% of r²SCAN's value."}, "rates": {"about": "Each is log₁₀ of a rate in s⁻¹, as ν exp(−E/kT) with that functional's energy. ν is 3.1 THz, the frequency in a sine-shaped well of the limiting hop's r²SCAN height, length and mass. That leaves out the entropy and the number of equivalent hops, which can add two or more decades, and an error of 0.1 eV is 0.75 decades at 400 °C.", "one vacancy's passages over the highest saddle": {"100 °C": {"r²SCAN": -5.7, "PBEsol": -4.1, "RPBE": -3.6, "optB86b-vdW": -3.5}, "400 °C": {"r²SCAN": 2.4, "PBEsol": 3.3, "RPBE": 3.6, "optB86b-vdW": 3.7}, "800 °C": {"r²SCAN": 6.2, "PBEsol": 6.7, "RPBE": 6.9, "optB86b-vdW": 6.9}}, "one guest atom's, with equilibrium vacancies": {"100 °C": {"r²SCAN": -47.7, "PBEsol": -44.4, "RPBE": -41.3, "optB86b-vdW": -42.6}, "400 °C": {"r²SCAN": -20.9, "PBEsol": -19.1, "RPBE": -17.3, "optB86b-vdW": -18.0}, "800 °C": {"r²SCAN": -8.5, "PBEsol": -7.3, "RPBE": -6.2, "optB86b-vdW": -6.7}}}, "the lowest form, in r²SCAN": {"form": "The guest is on a site of Mo, 0.03 Å from its centre. Empty site: Mo (3.1 Å from the guest).", "guest's nearest atoms' distances, Å": {"Mo": [2.71, 2.71, 2.71, 2.71, 2.75, 2.75, 2.75, 2.75, 3.14, 3.14, 3.14, 3.14, 3.17]}, "guest's Bader charge, e": -0.08, "guest's Bader volume, Å³": 16.5, "guest's moment, μB": 0.0, "relaxation volume, Å³": -6.0, "atoms around the guest (x y z from it, Å)": "Mo -1.57 -1.56 -1.57; Mo 1.57 -1.56 1.57; Mo -1.57 -1.56 1.57; Mo 1.57 -1.56 -1.57; Mo -1.58 1.61 -1.58; Mo 1.58 1.61 1.58; Mo -1.58 1.61 1.58; Mo 1.58 1.61 -1.58; Mo 0.00 0.02 -3.14; Mo -3.14 0.02 0.00; Mo 0.00 0.02 3.14; Mo 3.14 0.02 0.00; Mo 0.00 3.17 0.00"}, "the highest saddle, in r²SCAN": {"on a hop in which": "the guest moves 2.69 Å", "guest's nearest atoms' distances, Å": {"Mo": [2.65, 2.65, 2.65, 2.68, 2.69, 2.69, 3.24, 3.24, 3.25]}, "guest's Bader charge, e": 0.13, "guest's Bader volume, Å³": 17.9, "guest's moment, μB": 0.0, "relaxation volume, Å³": -5.9, "atoms around the guest (x y z from it, Å)": "Mo -0.96 -2.27 -0.96; Mo -0.95 0.96 2.28; Mo 2.28 0.96 -0.95; Mo -2.52 -0.65 0.66; Mo 0.66 -0.65 -2.52; Mo 0.66 2.52 0.66; Mo -0.92 -2.19 2.20; Mo 2.20 -2.20 -0.92; Mo 2.20 0.92 2.20"}, "path": {"about": "Energies here are r²SCAN's with the quicker settings, over form A, which is the lowest with the final ones. These hops can be repeated without end, and each round advances the guest by 1.58 Å along [0 0 1] on average.", "forms": {"A": {"energy, eV": 0.0, "form": "The guest is on a site of Mo, 0.03 Å from its centre. Empty site: Mo (3.1 Å from the guest)."}, "B": {"energy, eV": 0.0, "form": "The guest is on a site of Mo, 0.02 Å from its centre. Empty site: Mo (2.7 Å from the guest)."}}, "hops": [{"from": "A", "to": "B", "in which": "an atom of Mo moves 2.69 Å", "top, eV": 1.35}, {"from": "B", "to": "B", "in which": "the guest moves 2.69 Å", "top, eV": 1.35}, {"from": "B", "to": "A", "in which": "an atom of Mo moves 2.69 Å", "top, eV": 1.35}]}, "run_times": ["r²SCAN relaxation of the perfect supercell, in our DFT code (108 atoms): 127 s on 16 vCPUs (AMD EPYC).", "r²SCAN single points at the full cutoff, on the fine mesh with a search for lower electronic states, and on the coarse mesh, in our DFT code, 5 runs (107 to 108 atoms): 882 to 1,351 s each on 16 vCPUs (AMD EPYC).", "single points in PBEsol, RPBE, optB86b-vdW, in our DFT code, 3 runs (107 to 108 atoms): 163 to 538 s each on 8 vCPUs (AMD EPYC).", "relaxations of a reference crystal or molecule in each functional, in our DFT code, 2 runs (1 atoms): 5 to 10 s each on 8 vCPUs (AMD EPYC).", "a search for forms and paths with the learned potential PET-OMat-S 1.0, which only proposes structures (107 atoms): 260 s on 8 vCPUs (AMD EPYC).", "a stretch of the search for the lowest path, which is many r²SCAN relaxations and elastic bands, in our DFT code (107 atoms): 1,056 s on 16 vCPUs (AMD EPYC).", "a search for single sites' forms with the learned potential PET-OMat-S 1.0, which only proposes structures (107 atoms): 127 s on 4 vCPUs (AMD EPYC).", "r²SCAN relaxations of one site, in our DFT code (107 atoms): 197 s on 8 vCPUs (AMD EPYC)."]}